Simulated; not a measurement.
{"formula": "CaCO3", "space_group": "R-3c", "property": "point defect", "of": {"defect": "Ca vacancy"}, "method": {"name": "r²SCAN supercell at one k-point, searched from several starting structures in PBEsol, corrected for its size, and set against HSE06's band edges", "program": "VASP 6.6.1, with our DFT code for the band edges and the permittivity, and pydefect 0.10.1 for the correction", "known_error": "This sort of defect wasn't checked systematically, but donors' levels deeper than 0.1 eV were 0.4 eV from measured ones on average, and anion vacancies' 0.6 eV; formation energies were 0.5 eV off for Schottky and Frenkel pairs, nearly all in halides, and a like calculation of neutral oxygen vacancies was 0.8 eV off."}, "notes": ["Charges from +2 to −2 were calculated, in a supercell of 60 atoms whose images lie 9.5 Å apart. There, at one mean-value k-point, away from Γ, VASP relaxed 25 defect structures with PBEsol, and then, with r²SCAN, the best at each charge that the defect held. A relaxation stops, often at its first step in the second functional, once it is predicted to gain under 4 meV more in the first or 8 meV in the second, and that gain is counted. One that runs out of steps may have up to 50 meV left. The size correction (after Kumagai and Oba) uses a static permittivity of 7.6 to 8.9 by axis.", "The remaining notes are on the crystal's structure and ground state.", "The gap in r²SCAN is typically 20 to 30% too narrow, by our tests."], "caution": "Some of these results are doubtful; see the notes after them.", "structure": {"cell": {"a": 5.004, "c": 16.967}, "sites": [["Ca", "6b", 0, 0, 0], ["C", "6a", 0, 0, 0.25], ["O", "18e", 0.2571, 0, 0.25]], "relaxed_in": "r²SCAN", "starting_structure": "a measured one from the Crystallography Open Database"}, "values": {"stable_charges": null, "transition_levels": null, "formation_energy_with_fermi_level_at_valence_band_top_eV": null, "formation_energy_with_fermi_level_in_mid_gap_eV": null}, "ground_state": {"method": "r²SCAN", "program": "our DFT code", "energy_above_hull_meV_per_atom": 0, "magnetic_order": "none"}, "notes_on_the_results": {"notes": ["The band edges are HSE06's, by our DFT code, 7.1 eV apart. Aligned by the mean electrostatic potential, HSE06's valence-band top lies 0.89 eV below r²SCAN's, and its conduction-band bottom 0.47 eV above r²SCAN's, whose gap is 5.77 eV with the supercell's settings. Unless it is said below, a deep level stays put while those edges move, so its depth changes by that edge's shift.", "The defect's levels aren't settled, since at a charge of +2, +1 and 0 the whole cell rearranged. Started from the same rearrangement, the perfect supercell gains nothing that matters in PBEsol, so the rearrangement is the defect's own, and reaches too far for this cell.", "The study goes on without counting those runs of the defect, so none of the numbers below is settled. That leaves no calculated state at a charge of +1 and 0, though one there may be stable. It may lie far lower, so any formation energy below may be far too high, and any charge beyond those that were calculated is a guess. As the Fermi level rises through the gap, the defect's charge goes from 0 to −1, then −2. (0/−1) isn't settled: at a charge of 0, a state that holds its hole may be missing. (−1/−2) lies 2.50 eV above the valence-band top and 4.64 eV below the conduction-band bottom: its hole traps itself on and around one O (one with 1 C and 2 Ca neighbours). That comes from the closed shell's own orbital, counted from the band edge, which avoids the self-interaction that spreads such a carrier. This level moves with that edge, so HSE06's shift is no part of its depth. It isn't known whether the defect can turn positive.", "At a charge of −2, its 6 nearest O (at first 2.36 Å away) move about 0.3 Å outwards. At a charge of −1 the defect has the trapped hole. 60% of its orbital is on one O, with 37% in all on two more O nearby. The first O's bond to C, of 1.26 Å, lengthens by 0.02 Å, and its 2 bonds to Ca, of 2.28 to 2.95 Å, lengthen by between 0.19 and 0.36 Å. The O moves 0.23 Å relative to those neighbours.", "Formation energy, not settled: −0.51 eV with the Fermi level in mid-gap (3.88 eV or less at the valence-band top and −7.64 eV at the conduction-band bottom), under the conditions of growth that favour the defect most, with a chemical potential, counted from the element at 0 K, of −6.97 eV for Ca, in equilibrium with O₂ gas at 1000 K and 1 bar and solid CO₂ from the Materials Project. Under the conditions that favour it least, it costs 3.40 eV more. Where the energy is below zero, the defect would form until it had moved the Fermi level.", "At a charge of −1 the defect can capture an electron from the conduction-band bottom, which frees 4.64 eV. Its luminescence isn't settled, since its levels aren't, so these numbers are only for information. The atoms then move, by 4.4 amu^½ Å in mass-weighted distance, and give 1.32 eV to phonons, so the emission peaks at 3.31 eV. Of that relaxation, 0.46 eV is the correction for the cell's size, mostly for the ions' polarisation beyond it. The motion and its forces are only those within the cell. By the forces that set off that motion, the phonons' mean energy is 96 meV, and so the Huang–Rhys factor is 14. That makes the band 0.84 eV wide at half its height in the cold, and 0.86 eV at 300 K. The two states' parabolas cross 2.1 eV up, which is the classical barrier to capture without light. Any error in HSE06's gap passes into these energies.", "At a charge of +2, +1 and 0 at least one starting structure didn't settle, or rearranged the whole cell, and is left out. At a charge of 0 or above, the vacancy's holes can bond the anions around it in many ways. So further starting structures brought those anions together, or moved one towards the empty site. The most promising new structures, if any, were also relaxed in r²SCAN, and count where it finds them clearly lower. A still lower one isn't ruled out.", "These further numbers aren't settled. States at a charge of +2, +1 and 0 aren't counted, since the whole cell rearranged. If they are counted, then by r²SCAN's own states, at +2, +1, 0, −1 and −2, without the trapped one, (+2/0) lies 0.75 eV above the valence-band top, (0/−2) lies 1.19 eV above the valence-band top, the metastable (0/−1) lies 1.63 eV above the valence-band top and the uncounted state at a charge of +1 misses being stable by 0.86 eV. A carrier in a wide orbital is counted from its band edge there, and moves with it from r²SCAN to HSE06. The energy of so spread a hole depends on the cell. At its one k-point, the perfect crystal's highest filled level lies 0.06 eV below the valence-band top."]}, "run_times": {"this_property": ["Our DFT code, r²SCAN single point (10 atoms, 108 k-points): 5 s on 4 vCPUs (AMD EPYC).", "Our DFT code, HSE06 single point with band energies (10 atoms, 50 k-points, bands at 4 k-points): 20 s on 16 vCPUs (AMD EPYC).", "Our DFT code, r²SCAN single point with band energies (10 atoms, 196 k-points, bands at 4 k-points): 7 s on 4 vCPUs (AMD EPYC).", "Our DFT code, r²SCAN DFPT Γ-point phonons, permittivity and Born charges with their ground state (10 atoms, 108 k-points, further k-points of its own for the field's response): 13 s on 16 vCPUs (AMD EPYC).", "pydefect, finite-size charge corrections, 34 runs: 1 to 7 s each on 4 vCPUs, summing to 85 s.", "Its runs, timed or not, include those on the perfect crystal, and any on an element, but not those behind its hull of competing phases."]}}